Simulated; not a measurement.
{"formula": "Y3CP", "space_group": "Cmcm", "property": "magnetic moments under pressure", "method": {"name": "r²SCAN, from cells of slightly less and more volume with the shape and atoms relaxed, at 0 K", "program": "dft", "known_error": "In our tests of r²SCAN on three strongly magnetic metals, the net moment's fall with pressure was within 12% of the measured one in two of them, but three times too small in YFe₂, and in 29 crystals whose d ln m/d ln V was 1 or more, another meta-GGA found no magnetic order in half, and typically differed by a factor of two in the rest."}, "notes": ["The remaining notes are on the crystal's structure and ground state.", "r²SCAN can give a metal moments that are too large, or that the real one lacks, and can choose the wrong order."], "caution": "The crystal's structure or ground state is in some doubt; see the notes after the results.", "structure": {"cell": {"a": 3.772, "b": 11.997, "c": 9.335}, "sites": [["Y", "4c", 0, 0.0704, 0.25], ["Y", "8f", 0, 0.369, 0.0587], ["C", "4a", 0, 0, 0], ["P", "4c", 0, 0.7471, 0.25]], "relaxed_in": "r²SCAN", "starting_structure": "a calculated one from the Open Quantum Materials Database"}, "values": {"log_moment_slope_with_log_volume": 0.18, "hydrostatic_bulk_modulus_GPa": 89.3}, "ground_state": {"method": "r²SCAN", "program": "dft", "energy_above_hull_meV_per_atom": 55, "magnetic_order": "ferromagnetic", "kind_of_order_is_decided_in_this_method": false}, "notes_on_the_results": {"notes": ["With 2% less and more volume (steps of 0.02 in ln V), and the shape and atoms relaxed, in the same magnetic order, the pressure changes by +1.85 and −1.72 GPa, which is a bulk modulus of 89.3 GPa. Each 1% of volume changes a by 0.27%, b by 0.46% and c by 0.28%.", "The integral of the spin density's size, which is 0.31 μB per atom, changes by −0.43% when squeezed and by +0.29% when stretched, so d ln m/d ln V is 0.18. The net moment changes by −0.004 and +0.002 μB per formula unit.", "The remaining notes are on the crystal's structure and ground state.", "The magnetic order is undecided, since a rougher run with opposed spins, which are slight within the atomic spheres, ended near or below parallel spins and wasn't followed up."]}, "run_times": {"this_property": ["r²SCAN relaxation in a fixed cell, 6 runs (10 atoms, 432 k-points, spin-polarised): from 54 s (2 steps) to 2.1 min (3 steps) on 16 vCPUs (Intel Xeon), summing to 8.4 min."]}}